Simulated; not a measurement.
{"formula": "Zn4B2S6O25", "space_group": "P-3", "property": "lattice thermal conductivity", "of": {"temperature_K": 300}, "method": {"name": "the phonons' Boltzmann equation with three-phonon, four-phonon and isotope scattering, and wave-like tunnelling between branches, on forces from r²SCAN", "program": "The DFT code, phono3py 4.13 and FourPhonon 1.3, with our own scripts for the force constants", "known_error": "Our test against measurement left out runs that failed such a check."}, "notes": ["The crystal is taken as perfectly ordered, and any mixing of its elements on one kind of site, as in a solid solution, would usually lower the conductivity, and greatly if their masses differ widely.", "An element's sites are numbered in the order in which the structure lists them.", "Wavevectors q are in the reciprocal axes of the conventional cell.", "The remaining notes are on the crystal's structure and ground state.", "The gap in r²SCAN is typically 20 to 30% too narrow, by our tests."], "caution": "Some of these results are doubtful; see the notes after them.", "structure": {"cell": {"a": 8.004, "c": 7.501}, "sites": [["Zn", "2d", "1/3", "2/3", 0.0418], ["Zn", "2d", "1/3", "2/3", 0.4501], ["B", "2c", 0, 0, 0.1797], ["S", "6g", 0.0402, 0.3514, 0.7479], ["O", "1a", 0, 0, 0], ["O", "6g", 0.0596, 0.8664, 0.2613], ["O", "6g", 0.1187, 0.6035, 0.2466], ["O", "6g", 0.1571, 0.4187, 0.9096], ["O", "6g", 0.1524, 0.4268, 0.5854]], "relaxed_in": "r²SCAN", "starting_structure": "a calculated one from the Open Quantum Materials Database"}, "values": {"conductivity_W_per_m_K": null}, "ground_state": {"method": "r²SCAN", "program": "dft", "energy_above_hull_meV_per_atom": 0, "magnetic_order": "none"}, "notes_on_the_results": {"notes": ["The conductivity isn't settled, since the mesh of phonons is too coarse for it.", "The solution itself came to 1.73 W/(m K), as a mean over directions. That and the figures below may be far off, and count as no values. The force constants were fitted to the forces in 48 randomly displaced supercells, with Born charges found by perturbation theory with r²SCAN.", "By direction, the solution came to 1.80 W/(m K) in the plane of a and b, and 1.60 along c. These values by direction aren't settled, since the mesh of phonons is too coarse for them.", "The heat capacity is 2.28 MJ/(m³ K). In displacements as large as classical thermal motion's, the cubic forces are 13% of the harmonic ones. The strongest bonds set that figure, which says little of a loosely held atom. Over all the modes, most of which carry little heat, the phonons' widths are on average 4.5% of their frequencies, and would be 2.8% without four-phonon scattering. Four-phonon collisions make 24% of the scattering of those that carry the heat.", "Half of the heat is carried by phonons below 55 cm⁻¹, and nine tenths below 126, in a spectrum that reaches 1479 and whose widest gap runs from 853 to 983. Half is carried by free paths of over 19 nm, in modes that hold 0.30% of the heat capacity. Half is carried by phonons that are faster than 3.1 km/s, and half by those that live longer than 6.4 ps. These medians follow whichever modes still carry the heat, so more scattering can raise them.", "By frequency, 37% of the heat is carried below 50 cm⁻¹, and from there, in steps of 25 cm⁻¹, the shares are 42, 6, 5, 2, 2, 2 and 1%, with 4% above 225. By branch, counted from the lowest at each wavevector, the first 6 carry 19, 30, 31, 2, 1 and 1%, and the other 105 together 18%.", "These are the 8 modes with the largest shares of the heat on this mesh of 125 wavevectors, each with its number of equivalent wavevectors, its frequency, speed and lifetime, and their joint share: branch 3 at q = (1/5, 0, 0), ×6, 56 cm⁻¹, 5.5 km/s, 8.5 ps, 18.1%; branch 2 at q = (1/5, 0, 0), ×6, 36 cm⁻¹, 3.7 km/s, 16 ps, 15.0%; branch 3 at q = (0, 0, 1/5), ×2, 53 cm⁻¹, 5.6 km/s, 13 ps, 10.0%; branch 1 at q = (0, 1/5, 1/5), ×6, 42 cm⁻¹, 2.9 km/s, 9.8 ps, 5.1%; branch 2 at q = (1/5, 0, 1/5), ×6, 43 cm⁻¹, 3.1 km/s, 6.4 ps, 3.8%; branch 1 at q = (1/5, 0, 0), ×6, 29 cm⁻¹, 2.9 km/s, 6.1 ps, 3.6%; branch 1 at q = (1/5, 0, 1/5), ×6, 41 cm⁻¹, 2.9 km/s, 6.3 ps, 3.2%; branch 2 at q = (0, 1/5, 1/5), ×6, 44 cm⁻¹, 3.3 km/s, 4.8 ps, 3.0%. The modes nearest Γ also stand for the longer waves that the mesh misses, so their shares, and those of the lowest frequencies, depend on the mesh. The four-phonon rates are sampled at random, so the lifetime and share of a mode that is scattered mostly that way can be far off.", "It would be 27% higher without four-phonon scattering, the same with one isotope of each element, and the same by relaxation times. Tunnelling between modes gives 29% of it, or 0.50 W/(m K), which is left out of the shares of the heat above. Our own correction for the longest sound waves, which phono3py's mesh samples poorly, gives 18% of the conductivity. In grains of 100 nm, whose walls scatter every phonon, it is 1.42 W/(m K), or 82% as much. That includes 0.50 W/(m K) of tunnelling, which was calculated again with the walls' scattering added to the modes' widths. Of the heat in those grains, tunnelling aside, half is carried below 56 cm⁻¹ and nine tenths below 159, and the lowest three branches carry 72%. Tunnelling isn't calculated again for the mean values without four-phonon scattering and with one isotope of each element, but is held at 0.50 W/(m K).", "By the fitted force constants, the lowest optical mode at Γ is 74 cm⁻¹, with 59% of its kinetic energy on O (17% on O5 and 17% on O4), 23% on Zn (12% on Zn1 and 11% on Zn2) and 18% on S; and the lowest mode of the waves that double the cell, at M, is 53 cm⁻¹, moving the atoms mostly along c, with 54% of its kinetic energy on O (16% on O5 and 13% on O4), 26% on Zn (14% on Zn1 and 12% on Zn2) and 18% on S. A mode can be low because its atoms are heavy, so these shares needn't show which atom is held most loosely.", "At 300 K its phonons are strongly damped. Heat then also shifts their frequencies, which is left out, and can change the value by a third or more. The widths and the four-phonon share may be too high, and the conductivity too low, since the crystal has stiff bonds, with phonons up to 1479 cm⁻¹, and where such bonds swing, as in a molecular ion, this method can overstate four-phonon scattering.", "A separate calculation of its harmonic spectrum, by frozen waves, found no imaginary mode at its own wavevectors."]}, "run_times": {"this_property": ["Drawing of randomly displaced supercells: 4 s on 4 vCPUs (AMD EPYC).", "r²SCAN single point, 52 runs: from 7 s (111 atoms, 2 k-points) to 43 s (185 atoms, 2×2×2 k-mesh) on 16 vCPUs (AMD EPYC), summing to 15 min.", "r²SCAN DFPT permittivity and Born charges with their ground state (37 atoms, 3×3×3 k-mesh, further k-points of its own for the field's response): 22 s on 16 vCPUs (AMD EPYC).", "phono3py and FourPhonon, phonon Boltzmann transport with three-phonon scattering and randomly sampled four-phonon processes, after a fit of force constants to given forces (37 atoms, 125 three-phonon q-points): 10 min on 16 vCPUs (AMD EPYC).", "Together these used 7.0 vCPU-hours."]}}